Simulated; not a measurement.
{"formula": "Zn2GaSbO6", "space_group": "R3", "property": "orbital make-up of the electronic states", "method": {"name": "r²SCAN, with Löwdin's projections of the states", "program": "our DFT code", "known_error": "In our tests on 61 crystals, our DFT code and VASP agreed within 0.05 eV on a centre and 1 point on a share nine times in ten, but another choice of orbitals often changes a share by 10 to 60% of itself, and typically moves a centre by 0.1 eV, or by 0.3 for an early metal's d and 0.7 for a metal's p."}, "notes": ["Our DFT code projects the states on free atoms' orbitals, made orthogonal by Löwdin's method, and our own script averages over energy, so counts and shares are approximate.", "A shell's centre is the mean energy of the middle 80% of its filled states, over all its element's atoms, and its marks are the means around their 10% and 90% points. Its count includes its share of the bonds, so a formally empty shell has one too.", "What a shell has below the lowest energy that is counted, as in the 2s bands of N, O and F, is left out, so its count can be short.", "In our tests against measurement (in arXiv:1505.05245 and arXiv:2007.11150), r²SCAN put the d states of Zn and Cd 1.6 to 3.2 eV too high.", "Energies are from the valence-band top, and states are counted down to −12 eV, or −17 for Zn 3d, Ga 4s and Sb 5s. A shell may have gaps between its marks, so its centre is a mean and needn't be a level. Weight in a distant band can pull a mark far out, and the centre too.", "The shares of the highest filled and the lowest empty state are means over any states that are degenerate with them. Those within 0.3 eV can differ, since a flatter band nearby can outweigh that state.", "These states are calculated without spin–orbit coupling, which would split Sb 5p.", "The remaining notes are on the crystal's structure and ground state.", "The gap of an oxide of Zn, Cd, In or tetravalent Sn in r²SCAN is often half the real one."], "caution": "Some of these results are doubtful; see the notes after them.", "values": {"filled_shells": {"Zn 3d": {"electrons_per_atom": 9.9, "centre_eV": -4.16, "lower_mark_eV": -5.2, "upper_mark_eV": -2.1}, "Ga 4s": {"electrons_per_atom": 0.5, "centre_eV": -6.16, "lower_mark_eV": -8.3, "upper_mark_eV": -3.1}, "Ga 4p": {"electrons_per_atom": 0.8, "centre_eV": -4.27, "lower_mark_eV": -6.6, "upper_mark_eV": -1.9}, "Sb 5s": {"electrons_per_atom": 0.7, "centre_eV": -8.19, "lower_mark_eV": -9.1, "upper_mark_eV": -5.1}, "Sb 5p": {"electrons_per_atom": 1.1, "centre_eV": -4.87, "lower_mark_eV": -6.5, "upper_mark_eV": -2.4}, "O 2p": {"electrons_per_atom": 5.1, "centre_eV": -2.65, "lower_mark_eV": -6.0, "upper_mark_eV": -0.5}}, "shares_within_0.3_eV_of_the_valence_band_top_percent": {"O 2p": 84, "Zn 3d": 14, "the rest": 2}, "shares_within_0.3_eV_of_the_conduction_band_bottom_percent": {"Sb 5s": 20, "Ga 4s": 15, "O 2p": 14, "Ga 4p": 1, "the rest": 50}, "shares_of_the_highest_filled_state_percent": {"O 2p": 83, "Zn 3d": 16, "the rest": 1}, "shares_of_the_lowest_empty_state_percent": {"Sb 5s": 20, "Ga 4s": 16, "O 2p": 9, "the rest": 55}}, "structure": {"cell": {"a": 5.153, "c": 13.606}, "sites": [["Zn", "3a", 0, 0, 0], ["Zn", "3a", 0, 0, 0.4988], ["Ga", "3a", 0, 0, 0.2207], ["Sb", "3a", 0, 0, 0.7173], ["O", "9b", 0.0441, 0.3502, 0.7903], ["O", "9b", 0.0438, 0.6926, 0.2902]], "relaxed_in": "r²SCAN", "starting_structure": "a calculated one from the Alexandria database"}, "ground_state": {"method": "r²SCAN", "program": "our DFT code", "energy_above_hull_meV_per_atom": 42, "magnetic_order": "none"}, "notes_on_the_results": {"notes": ["The rest of the states lies in shells that aren't named, such as most elements' outer s, or in no orbital, as between the atoms. At the conduction-band bottom it is so large that the named shells are a poor description. Most metals' empty p shells aren't projected on, so their neighbours' counts and shares take in part of that weight."]}, "run_times": {"this_property": ["Our DFT code, r²SCAN single point with density of states (10 atoms, 6×6×6 k-mesh, 13×13×13 k-mesh for the density of states): 23 s on 16 vCPUs (AMD EPYC)."]}}